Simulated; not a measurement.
{"formula": "Dy6TeO12", "space_group": "R-3", "property": "refractive index and optical absorption", "method": {"name": "r²SCAN by independent particles, moved to HSE06's gap, without excitons, local fields, phonons or spin–orbit coupling", "program": "our DFT code", "known_error": "We have no test with 4f electrons held in the core, and in our tests on 54 other crystals with direct gaps over 1.2 eV, it missed the refractive index measured below the gap by 3% on average."}, "notes": ["If p, d or f levels of Te form a band edge, spin–orbit coupling mixes them, which can brighten a weak or forbidden transition, though not one that parity forbids. The 4f electrons of Dy are held in the core, so every transition from or to them is missing, and the real crystal can absorb light below these onsets.", "The remaining notes are on the crystal's structure and ground state.", "Dy is calculated as trivalent, with its 4f electrons held in the core, so their moment and levels are left out. Its PAW file is pslibrary's, regenerated with an added f projector that was set by agreement with VASP.", "The gap in r²SCAN is usually too narrow, but the 4f levels that are left out, above all Pr's and Tb's, can really lie inside a wide gap, and make the real one narrower still.", "The ground state's values with spin–orbit coupling are our DFT code's without it, plus the changes that VASP finds in r²SCAN, since our DFT code can't add it with our PAW files that hold 4f electrons in the core."], "values": {"refractive_index_at_long_wavelengths": 1.92, "electronic_permittivity": 3.7, "refractive_index_at_589_nm": 1.95, "refractive_index_at_589_nm_by_polarisation": {"across c": 1.96, "along c": 1.94}, "birefringence_at_long_wavelengths": 0.021, "birefringence_at_589_nm": 0.021, "abbe_number": 46, "onset_of_direct_absorption_at_1_per_μm_eV": 4.76, "onset_above_band_gap_eV": 0.18, "onset_of_direct_absorption_at_10_per_μm_eV": 6.0, "direct_absorption_at_589_nm_per_μm": 0, "efficiency_of_an_ideal_solar_cell_0.5_μm_thick_by_direct_absorption_percent": 0.0}, "structure": {"cell": {"a": 9.774, "c": 9.316}, "sites": [["Dy", "18f", 0.0418, 0.2537, 0.6435], ["Te", "3a", 0, 0, 0], ["O", "18f", 0.0328, 0.2239, 0.4012], ["O", "18f", 0.0408, 0.1854, 0.8888]], "relaxed_in": "r²SCAN", "starting_structure": "a calculated one from the Open Quantum Materials Database"}, "ground_state": {"method": "r²SCAN", "program": "our DFT code", "energy_above_hull_meV_per_atom": 0, "magnetic_order_without_4f_moments": "none"}, "notes_on_the_results": {"notes": ["Every transition is moved up by 1.06 eV, which makes the least direct gap 4.76 eV, as in HSE06. The band gap in HSE06 is 4.59 eV, and without phonons nothing is absorbed between the two.", "The transition across r²SCAN's least direct gap, at Γ, is weak: its Kane energy 2|p|²/m is 0.45 eV, as a mean over polarisations (0.68 across c and 0.00 along c). That is summed over the 2 transitions within about 0.03 eV of the lowest. The first transition at that point whose mean Kane energy is 1 eV or more lies 0.04 eV higher.", "Up to 12 eV, the mean ε₂, smoothed by 0.1 eV, has a peak of 6.4 at 10.3 eV.", "The onsets share the error of HSE06's gap. In our tests on crystals other than halides to which it gave 4 to 6 eV, HSE06 missed 14 measured band gaps by 0.4 eV on average, nearly always too narrow, and 28 edges of absorption by as much, either way."]}, "run_times": {"this_property": ["Our DFT code, HSE06 single point with band energies (19 atoms, 3×3×3 k-mesh, bands at 4 k-points): 55 s on 16 vCPUs (AMD EPYC).", "Our DFT code, r²SCAN single point with independent-particle optics (19 atoms, 81 k-points, 163 bands, k·p interpolation between the k-points): 1.8 min on 4 vCPUs (Intel Xeon).", "Our DFT code, r²SCAN single point with independent-particle optics (19 atoms, 81 k-points, 1 k-point for the optics, 63 empty bands): 29 s on 4 vCPUs (Intel Xeon).", "Together these used 24 vCPU-minutes."]}}